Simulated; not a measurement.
{"formula": "KBiP2S6", "space_group": "P2_1", "property": "electric field gradients and quadrupole couplings", "method": {"name": "r²SCAN", "program": "dft", "known_error": "In our tests on 74 crystals, 83 quadrupole couplings of various elements lay typically 10% from the measured ones, and within 25% four times in five, though small ones can be far off."}, "notes": ["The gradients are for atoms at rest. Vzz is the tensor's principal value of largest size. A coupling is the size of eQVzz/h, for the isotope's tabulated quadrupole moment Q (Stone, IAEA, INDC(NDS)-0833, 2021, and for Bi arXiv:2503.19488). A site's number counts its element's sites in the structure's order. The gradients are calculated with harder PAW data than usual, which can change the gradients at elements other than Bi by about a tenth.", "Spin–orbit coupling is left out, which can move the gradients at and beside Bi. In our tests it moved some heavy elements' by next to nothing, and Bi's in Bi₂Se₃ by over half.", "The remaining notes are on the crystal's structure and ground state.", "Without spin–orbit coupling, the gap in r²SCAN of a compound of Pb, Bi or Po can be far wider than the real one, as it is in PbTe and Bi₂Te₃.", "With spin–orbit coupling a gap in r²SCAN is usually too narrow, so it needn't be nearer the real one than the gap without."], "caution": "Some of these results are doubtful; see the notes after them.", "structure": {"cell": {"a": 6.689, "b": 7.558, "c": 9.932, "beta": 92.1}, "sites": [["K", "2a", 0.1976, 0, 0.0026], ["Bi", "2a", 0.2929, 0.7396, 0.4847], ["P", "2a", 0.1873, 0.2886, 0.328], ["P", "2a", 0.2982, 0.511, 0.201], ["S", "2a", 0.0738, 0.7029, 0.7523], ["S", "2a", 0.0905, 0.702, 0.2289], ["S", "2a", 0.155, 0.4019, 0.5153], ["S", "2a", 0.3272, 0.4268, 0.0154], ["S", "2a", 0.4071, 0.0998, 0.3288], ["S", "2a", 0.4489, 0.0887, 0.6903]], "relaxed_in": "r²SCAN", "starting_structure": "a measured one from the Crystallography Open Database"}, "values": {"sites": {"K": {"Vzz_1e21_V_per_m2": 0.35, "asymmetry": 0.86, "isotope": "39K", "quadrupole_coupling_size_MHz": 0.509, "highest_NQR_line_MHz": 0.284}, "Bi": {"Vzz_1e21_V_per_m2": -12.5, "asymmetry": 0.63, "Vzz_axis": "at 50° to its shortest bond (to S)", "isotope": "209Bi", "quadrupole_coupling_size_MHz": 127, "highest_NQR_line_MHz": 20.5}, "P1": {"Vzz_1e21_V_per_m2": -2.31, "asymmetry": 0.76}, "P2": {"Vzz_1e21_V_per_m2": -2.43, "asymmetry": 0.46}, "S1": {"Vzz_1e21_V_per_m2": 18.3, "asymmetry": 0.38, "isotope": "33S", "quadrupole_coupling_size_MHz": 30.7, "highest_NQR_line_MHz": 15.7}, "S2": {"Vzz_1e21_V_per_m2": 15.9, "asymmetry": 0.67, "isotope": "33S", "quadrupole_coupling_size_MHz": 26.6, "highest_NQR_line_MHz": 14.3}, "S3": {"Vzz_1e21_V_per_m2": 15.3, "asymmetry": 1.0, "isotope": "33S", "quadrupole_coupling_size_MHz": 25.6, "highest_NQR_line_MHz": 14.8}, "S4": {"Vzz_1e21_V_per_m2": 18.5, "asymmetry": 0.1, "isotope": "33S", "quadrupole_coupling_size_MHz": 31.1, "highest_NQR_line_MHz": 15.6}, "S5": {"Vzz_1e21_V_per_m2": 16.3, "asymmetry": 0.4, "isotope": "33S", "quadrupole_coupling_size_MHz": 27.4, "highest_NQR_line_MHz": 14.0}, "S6": {"Vzz_1e21_V_per_m2": 14.4, "asymmetry": 0.85, "isotope": "33S", "quadrupole_coupling_size_MHz": 24.2, "highest_NQR_line_MHz": 13.5}}}, "ground_state": {"method": "r²SCAN", "program": "dft", "energy_above_hull_meV_per_atom": 0, "magnetic_order": "none"}, "notes_on_the_results": {"notes": ["By Löwdin's projections, Bi's p orbital along the axis of Vzz holds 0.72 electrons, and the two across it 0.68 each on average. These counts move charge from anions to cations, so they compare only between sites with like neighbours, and to about 0.03 electron. In our tests an imbalance of under 0.2 electron followed the gradient poorly.", "Where the asymmetry is near 1, Vzz's sign and axis say little."]}, "run_times": {"this_property": ["r²SCAN single point with electric field gradients (20 atoms, 80 k-points, 800 eV cutoff): 33 s on 16 vCPUs (AMD EPYC).", "r²SCAN single point (20 atoms, 80 k-points): 20 s on 16 vCPUs (AMD EPYC).", "Together these used 14 vCPU-minutes."]}}